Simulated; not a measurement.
{"formula": "BaCaAu2In2", "space_group": "P-3m1", "property": "relaxed structure and formation energy", "method": {"name": "r²SCAN", "program": "our DFT code", "known_error": "On alloys and other crystals with few anions or none in our tests, it missed measured formation enthalpies by 0.05 eV per atom and volumes by 1.5% on average. Its competing phases and elements may have used any of our builds. Put on one zero, their energies agreed within 0.13 meV per atom in nine of ten, but about one magnetic run in fifty ended in another state."}, "notes": ["A learned potential took the relaxation's first steps, and DFT finished it. No distortion of lower symmetry was looked for, except any that an order of spins or orbitals brings, so the crystal may be unstable against one.", "The values with spin–orbit coupling rest on a further run, with no atom moved. All the others leave it out. In our tests on six compounds, our DFT code and VASP differed by 0.01 eV per atom on average in the coupling's effect on the formation energy.", "The hull is built from a list of measured and predicted phases of these elements, in the same method. Most of those were relaxed by a learned potential and then loosely by DFT, which in a few left the potential's cell as it was.", "In our tests the cohesive energies of 22 transition metals missed by 0.4 eV per atom on average, and a compound carries its elements' errors in proportion.", "The states at the Fermi level are averaged over about 0.1 eV.", "The formation energy is relative to bcc Ba, fcc Ca, fcc Au and tetragonal In.", "Our list of phases has no other structure of this formula, so none was compared."], "structure": {"cell": {"a": 4.871, "c": 8.042}, "sites": [["Ba", "1a", 0, 0, 0], ["Ca", "1b", 0, 0, 0.5], ["Au", "2d", "1/3", "2/3", 0.3081], ["In", "2d", "1/3", "2/3", 0.6966]], "relaxed_in": "r²SCAN", "before_relaxation": {"source": "a calculated one from the Alexandria database", "space_group": "P-3m1", "cell": {"a": 4.914, "c": 8.059}, "sites": [["Ba", "1a", 0, 0, 0], ["Ca", "1b", 0, 0, 0.5], ["Au", "2d", "1/3", "2/3", 0.3047], ["In", "2d", "1/3", "2/3", 0.7]]}}, "values": {"formation_energy_eV_per_atom": -0.726, "energy_above_hull_meV_per_atom": 24, "cohesive_energy_eV_per_atom": 3.35, "band_gap_eV": 0.0, "states_at_fermi_level_per_eV_per_atom": 0.79, "unenhanced_sommerfeld_coefficient_mJ_per_K2_per_mol_of_atoms": 1.87, "density_g_per_cm3": 8.05, "volume_Å3_per_atom": 27.54, "magnetic_order": "none", "formation_energy_with_spin_orbit_eV_per_atom": -0.741, "band_gap_with_spin_orbit_eV": 0.0, "states_at_fermi_level_with_spin_orbit_per_eV_per_atom": 0.78, "dimensions_of_bonding": 3, "is_polar": false, "nearest_neighbours_Å": {"Au–In": 2.81, "Ca–Au": 3.21, "Ba–In": 3.72}, "neighbours": {"Ba": "6 In at 3.72 Å, 6 Au at 3.75 Å and 2 Ca at 4.02 Å", "Ca": "6 Au at 3.21 Å, 6 In at 3.23 Å and 2 Ba at 4.02 Å", "Au": "4 In (3 at 2.81 and 1 at 3.12 Å), 3 Ca at 3.21 Å and 3 Ba at 3.75 Å", "In": "4 Au (3 at 2.81 and 1 at 3.12 Å), 3 Ca at 3.23 Å and 3 Ba at 3.72 Å"}, "lowest_mixture_of_other_formulas": [{"formula": "CaAuIn", "space_group": "Pnma", "share_of_atoms": 0.5, "formation_energy_eV_per_atom": -0.765, "structure_is_from": "the Materials Project"}, {"formula": "BaAu2", "space_group": "P6/mmm", "share_of_atoms": 0.25, "formation_energy_eV_per_atom": -0.816, "structure_is_from": "the Materials Project"}, {"formula": "BaIn2", "space_group": "Imma", "share_of_atoms": 0.25, "formation_energy_eV_per_atom": -0.655, "structure_is_from": "the Materials Project"}], "energy_above_that_mixture_meV_per_atom": 24}, "notes_on_the_results": {"notes": ["No lower state came from starting with parallel spins."]}, "run_times": {"relaxation_and_ground_state": ["The learned potential PET-MAD, first guess at the structure, which DFT may not use (6 atoms): 12 s on 4 vCPUs (AMD EPYC).", "Our DFT code, r²SCAN single point, 5 runs (6 atoms): from 7 s (243 k-points, light settings) to 17 s (600 k-points) on 4 vCPUs (AMD EPYC), summing to 61 s.", "Our DFT code, r²SCAN relaxation (6 atoms, 288 k-points, 4 steps): 15 s on 4 vCPUs (AMD EPYC).", "Our DFT code, r²SCAN single point with band energies (6 atoms, 320 k-points, bands at 161 k-points): 21 s on 4 vCPUs (AMD EPYC).", "Our DFT code, r²SCAN single point with density of states (6 atoms, 144 k-points, 1,152-point k-mesh for the density of states): 17 s on 4 vCPUs (AMD EPYC).", "Our DFT code, r²SCAN+SOC single point with density of states (6 atoms, 144 k-points, 1,152-point k-mesh for the density of states): 20 s on 16 vCPUs (AMD EPYC).", "Together these used 14 vCPU-minutes."]}}